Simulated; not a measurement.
{"formula": "Sc5FeCu4", "space_group": "P4/mmm", "property": "optical response and colour of a metal", "method": {"name": "r²SCAN", "program": "dft", "known_error": "In our tests on 21 metals, its reflectance near 633 nm missed the measured one by 4 percentage points in the median, but by 19 to 28 in copper, TiN and AuAl₂, and in an earlier test by 38 in VN."}, "notes": ["The spectrum is that of independent particles, without local fields or spin–orbit coupling. The free electrons' damping isn't calculated, but taken as 0.1 eV. The transitions between bands are smeared by 0.1 eV, and their lifetimes, which would smooth peaks and dips, are left out.", "A reflectance is a flat surface's at normal incidence, and the colour is that of its mirror reflection in daylight. They and ε are means over polarisations. The film is free-standing and has that mean ε, and the sunlight is AM1.5G. The sphere is far smaller than the wavelength, and a value for a range is a mean over photon energy. The dip is the lowest clear local minimum from 390 to 750 nm, and its place is only rough.", "r²SCAN puts the filled d bands of Cu too high, so any transitions from them begin too low, in a true metal by some tenths of an eV. These are the figures of the magnetic order that is given, and can change much with that order. The plasma energy and colour can be far off if the moments are false.", "The lowest plasmon is taken as the first energy at which ε₁ rises through zero with an ε₂ under 2, or under 5 if that zero is sharp. The strongest peak of energy loss can lie far higher. Over 8 eV ε₁ often grazes zero, so the plasmon can be many eV wide, and another zero could have counted. Its energy hasn't been tested against measurement.", "The remaining notes are on the crystal's structure and ground state.", "r²SCAN puts the magnetic metals Cr, Fe and Co too low in energy beside many of their compounds, so one that has been made can seem unstable, most of all where that element is among its competing phases.", "r²SCAN can give a metal moments that are too large, or that the real one lacks, and can choose the wrong order."], "caution": "The crystal's structure or ground state is in some doubt; see the notes after the results.", "structure": {"cell": {"a": 3.218, "c": 16.346}, "sites": [["Sc", "1a", 0, 0, 0], ["Sc", "2g", 0, 0, 0.1993], ["Sc", "2g", 0, 0, 0.401], ["Fe", "1d", 0.5, 0.5, 0.5], ["Cu", "2h", 0.5, 0.5, 0.0996], ["Cu", "2h", 0.5, 0.5, 0.2986]], "relaxed_in": "r²SCAN", "starting_structure": "a calculated one from the Alexandria database"}, "values": {"unscreened_plasma_energy_of_free_electrons_eV": 4.8, "least_unscreened_plasma_energy_over_polarisations_eV": 4.01, "polarisation_of_plasmon_and_onset": "across c", "lowest_plasmon_eV": 13.12, "interband_onset_eV": null, "reflectance_percent": {"450 nm": 33, "550 nm": 38, "633 nm": 44, "650 nm": 46}, "permittivity_at_633_nm": {"ε1": -1.9, "ε2": 7.9}, "dip_in_reflectance": {"wavelength_nm": 460, "reflectance_percent": 33}, "interband_ε2": {"0.5 eV": 78, "0.75 eV": 34, "1 eV": 15, "1.25 eV": 12, "1.5 eV": 8.4, "2 eV": 7.7, "3 eV": 8.7, "5 eV": 7.7}, "plasmonic_quality_−ε1/ε2_at_633_nm": 0.24, "colour_CIELAB": {"L*": 69, "a*": 3, "b*": 7, "C*": 7}, "sunlight_absorbed_by_an_opaque_piece_percent": 41, "daylight_through_a_10_nm_film_percent": 47, "width_of_hyperbolic_range_eV": 0.0, "absorption_of_a_small_sphere_in_water_um2_per_um3": {"400 to 700 nm": 25, "700 to 1350 nm": 8.8}, "mean_interband_ε2_from_800_to_2500_nm": 24}, "ground_state": {"method": "r²SCAN", "program": "dft", "energy_above_hull_meV_per_atom": 49, "magnetic_order": "ferromagnetic", "kind_of_order_is_decided_in_this_method": false}, "notes_on_the_results": {"notes": ["The free electrons' plasma energy is 4.80 eV (5.1 across c and 4.0 along c). The plasmon is given for light polarised across c, where the crystal conducts best. That polarisation's ε₁ first rises through zero at 2.30 eV, but with an ε₂ of 8.1 that is too damped to count as a plasmon. The lowest zero that is sharp, or has little loss, is the plasmon at 13.12 eV.", "Up to 8 eV, the mean ε₂ of the transitions between bands has local peaks of 11 at 3.8 eV and 8.6 at 5.6 eV. For light polarised across c, the ε₂ of the transitions between bands is already over 1 at 0.3 eV, the lowest energy that is looked at, so no onset is given. A clear window, in which it stays under 1 just above the plasmon, is looked for only where the plasmon lies under 5 eV.", "At 633 nm, depending on the polarisation, it reflects 45% across c and 42% along c, a contrast of 3 points.", "The absorption of a small sphere of it in water has no strong, clear peak between 0.5 and 5 eV, but rises to 52 μm² per μm³ by 5 eV. The sphere's plasmon needs ε₁ near −3.5 and a small ε₂.", "From 4.16 eV to 4.44 eV, ε₁ is negative for one polarisation and positive for another, and that is the widest of several such stretches. But to count as hyperbolic it has to be larger in size than ε₂ in both, and no such range is 0.05 eV wide. Within that stretch it comes nearest at 4.32 eV, where ε is 0.46 + 8.7i across c and −0.91 + 8.2i along c.", "The remaining notes are on the crystal's structure and ground state.", "The magnetic order is undecided, since the lowest states are too close to rank with confidence."]}, "run_times": {"this_property": ["r²SCAN single point with independent-particle optics (10 atoms, 484 k-points, 242-point k-mesh for the optics, 159 bands, k·p interpolation between the k-points, spin-polarised): 2.2 min on 4 vCPUs (AMD EPYC)."]}}